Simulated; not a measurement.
{"formula": "Bi6Ti3TeO18", "space_group": "P1", "property": "point defect", "of": {"defect": "Al on Ti's site", "site": ["Ti", "1a", 0.1909, 0.0474, 0.4177]}, "method": {"name": "DD-RSH-CAM supercell at one k-point, with the atoms held where r²SCAN left them after a search in PBEsol, and corrected for its size", "program": "VASP 6.6.1, with our DFT code for the band gap and the permittivities, and pydefect 0.10.1 for the correction", "known_error": "Four deep acceptors' levels were 0.4 to 1.2 eV deeper than measured."}, "notes": ["This Al has no valence electron left to give once the defect's charge is −1, so at +1 the further holes are on the host's atoms. Only the nearest neighbours are listed, so longer bonds may be left out."], "caution": "Some of these results are doubtful; see the notes after them.", "structure": {"cell": {"a": 5.355, "b": 5.39, "c": 13.001, "alpha": 90.06, "beta": 101.88, "gamma": 90.17}, "sites": [["Bi", "1a", 0, 0, 0], ["Bi", "1a", 0.069, 0.4882, 0.2043], ["Bi", "1a", 0.2771, 0.4822, 0.6084], ["Bi", "1a", 0.4698, 0.5054, 0.0008], ["Bi", "1a", 0.6044, -0.0001, 0.2019], ["Bi", "1a", 0.7654, 0.0079, 0.6141], ["Ti", "1a", 0.1909, 0.0474, 0.4177], ["Ti", "1a", 0.3586, 0.0377, 0.7761], ["Ti", "1a", 0.8703, 0.5439, 0.7802], ["Te", "1a", 0.6909, 0.5577, 0.4242], ["O", "1a", 0.0495, 0.0741, 0.2794], ["O", "1a", 0.0679, 0.281, 0.7287], ["O", "1a", 0.1135, 0.7778, 0.7322], ["O", "1a", 0.2752, 0.2644, 0.098], ["O", "1a", 0.287, 0.7645, 0.0971], ["O", "1a", 0.3372, 0.0809, 0.5824], ["O", "1a", 0.3895, 0.3635, 0.4119], ["O", "1a", 0.3886, 0.0427, 0.9122], ["O", "1a", 0.4837, 0.8557, 0.4077], ["O", "1a", 0.5686, 0.3401, 0.7514], ["O", "1a", 0.6441, 0.84, 0.7543], ["O", "1a", 0.6802, 0.5479, 0.2782], ["O", "1a", 0.6973, 0.5858, 0.5755], ["O", "1a", 0.7744, 0.2676, 0.0978], ["O", "1a", 0.7858, 0.7655, 0.0991], ["O", "1a", 0.9228, 0.287, 0.4628], ["O", "1a", 0.9734, 0.5407, 0.9157], ["O", "1a", 0.9861, 0.7785, 0.452]], "relaxed_in": "r²SCAN", "starting_structure": "a guess, made by putting other elements into another crystal's structure, and relaxing or resizing it with learned potentials"}, "values": {"host_band_gap_eV": 4.41, "stable_charges": [1, -1], "further_charges_may_be_stable": true, "transition_levels": [{"charges": "+1/-1", "above_valence_band_eV": 1.26, "below_conduction_band_eV": 3.15}]}, "ground_state": {"method": "r²SCAN", "program": "our DFT code", "energy_above_hull_meV_per_atom": 0, "magnetic_order": "none"}, "notes_on_the_results": {"notes": ["Charges from +3 to −1 were calculated, in a supercell of 112 atoms whose images lie 10.8 Å apart. There, at one mean-value k-point, away from Γ, VASP relaxed 18 defect structures with PBEsol, and then, with r²SCAN, the best at each charge that the defect held. A relaxation stops, often at its first step in the second functional, once it is predicted to gain under 4 meV more in the first or 8 meV in the second, and that gain is counted. One that runs out of steps may have up to 50 meV left. The size correction (after Kumagai and Oba) uses a static permittivity of 50 to 73 by axis. Of three sites it is on the one that is lowest at a charge of −1, by 0.07 and 0.11 eV in PBEsol. Its other charges were started only there, and on another site its levels may differ.", "VASP then ran DD-RSH-CAM on four of the defect's structures and on the perfect cell, with the atoms held. Those are the states that were stable in r²SCAN or might become so, and the hybrid hasn't tested any other charge. The valence-band top is the perfect cell's highest level, moved by r²SCAN's step from its k-point to the true top, and the gap of 4.4 eV is DD-RSH-CAM's by our DFT code. These values leave out spin–orbit coupling, which narrows the ground state's gap by 0.03 eV. DD-RSH-CAM's share of exact exchange falls from 100% at short range to 17% at long range, which is the inverse of the crystal's electronic permittivity, and is half way between at 0.3 Å. Where a band edge is made of d levels whose shell isn't full, DD-RSH-CAM's gap can be far too wide: by 1 to 3 eV in the monoxides from MnO to NiO (Liu et al., 2020, J. Phys.: Condens. Matter 32, 015502). In our tests it is 0.7 eV too wide in TiO₂, whose shell is empty, and in LiCoO₂, whose cobalt has no moment, it is 6.5 eV where HSE06 gives 4.2.", "As the Fermi level rises through the gap, the defect's charge goes from +1 to −1. (+1/−1) lies 1.26 eV above the valence-band top and 3.15 eV below the conduction-band bottom. It takes more than one electron at once, but there the charge 0 lies 0.07 eV higher, so near that a negative U isn't shown.", "Counting from the valence-band top, the study from r²SCAN's energies, in HSE06's gap of 3.7 eV, has (+1/−1) at 0.68 eV. That puts (+1/−1) 3.06 eV below HSE06's conduction-band bottom.", "At a charge of −1, it has 6 O at 1.85 to 2.06 Å, where Ti had 6 O at 1.81 to 2.13 Å. At a charge of +1, it has 6 O at 1.83 to 2.01 Å, where Ti had 6 O at 1.81 to 2.13 Å, and lies 0.4 Å off the site, and one O atom has moved 1.3 Å off its site, and two O have formed a bond of 1.51 Å.", "At a charge of +1, DD-RSH-CAM leaves a force of 1.0 eV/Å, net of any in the perfect cell, on an atom, so that state might gain up to some tenths of an eV by relaxing.", "The remaining notes are on the crystal's structure and ground state.", "Without spin–orbit coupling, a wide gap in r²SCAN of an oxide of Bi is typically within about 10% of the measured edge of absorption."]}, "run_times": {"this_property": ["Our DFT code, r²SCAN DFPT permittivity and Born charges with their ground state (28 atoms, 40 k-points, further k-points of its own for the field's response): 35 s on 16 vCPUs (AMD EPYC).", "Our DFT code, RPA@r²SCAN dielectric matrix at one q-point with its ground state (28 atoms, 2 k-points, 1,532 empty bands, 150 eV screening cutoff): 99 s on 16 vCPUs (Intel Xeon).", "Our DFT code, DD-RSH-CAM single point (28 atoms, 30 k-points): 5.5 min on 16 vCPUs (AMD EPYC).", "Our DFT code, DD-RSH-CAM's screened stand-in single point with band energies (28 atoms, 30 k-points, bands at 5 k-points): 9.8 min on 16 vCPUs (AMD EPYC).", "Our DFT code, r²SCAN single point (28 atoms, 30 k-points): 14 s on 16 vCPUs (AMD EPYC).", "Our DFT code, HSE06 single point with band energies (28 atoms, 30 k-points, bands at 5 k-points): 8.2 min on 16 vCPUs (AMD EPYC).", "Our DFT code, r²SCAN single point with band energies (28 atoms, 60 k-points, bands at 4 k-points): 24 s on 16 vCPUs (AMD EPYC).", "Our DFT code, r²SCAN DFPT Γ-point phonons, permittivity and Born charges with their ground state (28 atoms, 40 k-points, further k-points of its own for the field's response): 3.9 min on 16 vCPUs (AMD EPYC).", "Our DFT code, r²SCAN DFPT Γ-point phonons with their ground state (28 atoms, 168 k-points): 23 min on 16 vCPUs (AMD EPYC).", "pydefect, finite-size charge corrections, 30 runs: 2 to 8 s each on 4 vCPUs, summing to 93 s.", "Its runs, timed or not, include those on the perfect crystal, and the semilocal search for the defect's structures."]}}